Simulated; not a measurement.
{"formula": "MgSnAs2", "space_group": "I-42d", "property": "refractive index and optical absorption", "method": {"name": "r²SCAN+rVV10 by independent particles, moved to HSE06's gap, without excitons, local fields, phonons or spin–orbit coupling", "program": "dft", "known_error": "In our tests on 54 crystals with direct gaps over 1.2 eV, it missed the refractive index measured below the gap by 3% on average, while Abbe numbers were about a quarter too high, and absorption near the edge was often only half the measured."}, "notes": ["The onsets share the error of HSE06's gap. In our tests on 150 semiconductors to which it gave 1 to 4 eV, HSE06 missed the measured gap by 0.3 eV on average, and was up to about 1 eV too narrow in ionic ones."], "caution": "Some of these results are doubtful; see the notes after them.", "values": {"refractive_index_at_long_wavelengths": 3.09, "electronic_permittivity": 9.57, "refractive_index_at_589_nm": 3.75, "refractive_index_at_589_nm_by_polarisation": {"across c": 3.72, "along c": 3.82}, "birefringence_at_long_wavelengths": 0.043, "birefringence_at_589_nm": 0.104, "abbe_number": null, "onset_of_direct_absorption_at_1_per_μm_eV": 1.41, "onset_above_band_gap_eV": 0.11, "onset_of_direct_absorption_at_10_per_μm_eV": 2.29, "direct_absorption_at_589_nm_per_μm": 6.5, "efficiency_of_an_ideal_solar_cell_0.5_μm_thick_by_direct_absorption_percent": 29.8}, "structure": {"cell": {"a": 6.074, "c": 11.864}, "sites": [["Mg", "4a", 0, 0, 0], ["Sn", "4b", 0, 0, 0.5], ["As", "8d", 0.2498, 0.25, 0.125]], "relaxed_in": "r²SCAN+rVV10", "starting_structure": "a calculated one from the Materials Project"}, "ground_state": {"method": "r²SCAN+rVV10", "program": "dft", "energy_above_hull_meV_per_atom": 0, "magnetic_order": "none"}, "notes_on_the_results": {"notes": ["Every transition is moved up by 0.29 eV, which makes the least direct gap 1.29 eV, as in HSE06. That is also its band gap.", "The transition across r²SCAN+rVV10's least direct gap, at Γ, is allowed: its Kane energy 2|p|²/m is 3.9 eV, as a mean over polarisations (0.00 across c and 12 along c). Another strong transition lies only 0.10 eV higher, and isn't counted.", "Some polarisation reaches 1 per μm at 1.34 eV, and at 1.44 eV all of them do, a spread of 0.10 eV. By axis, it is first reached at 1.44 eV across c and 1.34 eV along c.", "Up to 8 eV, the mean ε₂, smoothed, has peaks of 11 at 2.7 eV and 15 at 4.5 eV.", "Light of 589 nm lies above the direct gap, so the index there is the real part of a complex one, which we haven't tested and which can change fast with the wavelength. The mean index rises by 0.4294 from 656 to 486 nm, for an Abbe number of 6.4, which doesn't count, since the crystal absorbs at or near those wavelengths.", "Sunlight (AM1.5G) offers 36.0 mA/cm² above the band gap of 1.29 eV, of which a film 500 nm thick on a mirror, with no reflection at its front, absorbs 32.5. With only the radiative loss of a perfect absorber with that gap, a film's efficiency would be 29.8%.", "Spin–orbit coupling, which is left out, narrows the least direct gap by 0.08 eV, and may move the onsets by as much.", "The remaining notes are on the crystal's structure and ground state.", "At its size, the gap in r²SCAN+rVV10 is typically 20 to 40% too narrow, by our tests, and can be under half the real one."]}, "run_times": {"this_property": ["HSE06 single point with band energies (8 atoms, 75 k-points, bands at 2 k-points): 31 s on 16 vCPUs (AMD EPYC).", "r²SCAN+rVV10 single point with independent-particle optics, 2 runs (8 atoms, 75 k-points): 17 s (1 k-point for the optics, 13 empty bands) and 64 s (40 empty bands) on 4 vCPUs (AMD EPYC).", "Together these used 14 vCPU-minutes."]}}